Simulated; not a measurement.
{"formula": "Tl3IF2", "space_group": "P2_1/m", "property": "electric field gradients and quadrupole couplings", "method": {"name": "r²SCAN+rVV10", "program": "dft", "known_error": "In our tests on 74 crystals, 83 quadrupole couplings of various elements lay typically 10% from the measured ones, and within 25% four times in five, though small ones can be far off."}, "notes": ["The gradients are for atoms at rest. Vzz is the tensor's principal value of largest size. A coupling is the size of eQVzz/h, for the isotope's tabulated quadrupole moment Q (Stone, IAEA, INDC(NDS)-0833, 2021). A site's number counts its element's sites in the structure's order.", "Spin–orbit coupling is left out, which can move the gradients at and beside Tl and I. In our tests it moved some heavy elements' by next to nothing, and Bi's in Bi₂Se₃ by over half.", "We haven't compared a gradient at Tl1, Tl2 and Tl3 with measurement, so the known error doesn't cover it.", "The remaining notes are on the crystal's structure and ground state.", "Without spin–orbit coupling, the gap in r²SCAN+rVV10 of a halide of Tl or Pb is typically about 10% too narrow.", "With spin–orbit coupling a gap in r²SCAN+rVV10 is usually too narrow, so it needn't be nearer the real one than the gap without."], "caution": "Some of these results are doubtful; see the notes after them.", "structure": {"cell": {"a": 7.184, "b": 6.254, "c": 7.36, "beta": 99.54}, "sites": [["Tl", "2e", 0.1245, 0.25, 0.2902], ["Tl", "2e", 0.621, 0.25, 0.9534], ["Tl", "2e", 0.674, 0.25, 0.4397], ["I", "2e", 0.1254, 0.25, 0.8253], ["F", "4f", 0.4033, 0.0025, 0.3033]], "relaxed_in": "r²SCAN+rVV10", "starting_structure": "a calculated one from the Alexandria database"}, "values": {"sites": {"Tl1": {"Vzz_1e21_V_per_m2": -8.75, "asymmetry": 0.84}, "Tl2": {"Vzz_1e21_V_per_m2": -14.0, "asymmetry": 0.82}, "Tl3": {"Vzz_1e21_V_per_m2": -3.84, "asymmetry": 0.07}, "I": {"Vzz_1e21_V_per_m2": -3.88, "asymmetry": 0.78, "Vzz_axis": "along b", "isotope": "127I", "quadrupole_coupling_size_MHz": 64.6, "highest_NQR_line_MHz": 17.7}, "F": {"Vzz_1e21_V_per_m2": 1.82, "asymmetry": 0.35}}}, "ground_state": {"method": "r²SCAN+rVV10", "program": "dft", "energy_above_hull_meV_per_atom": 6, "magnetic_order": "none"}, "notes_on_the_results": {"notes": ["By Löwdin's projections, I's p orbital along the axis of Vzz holds 1.76 electrons, and the two across it 1.74 each on average. These counts move charge from anions to cations, so they compare only between sites with like neighbours, and to about 0.03 electron. In our tests an imbalance of under 0.2 electron followed the gradient poorly.", "Where the asymmetry is near 1, Vzz's sign and axis say little."]}, "run_times": {"this_property": ["r²SCAN+rVV10 single point with electric field gradients (12 atoms, 120 k-points): 11 s on 16 vCPUs (Intel Xeon).", "r²SCAN+rVV10 single point (12 atoms, 120 k-points): 11 s on 16 vCPUs (AMD EPYC).", "Together these used 5.9 vCPU-minutes."]}}